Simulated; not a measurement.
{"formula": "Ba5Pd2Ga", "space_group": "I4/mcm", "property": "relaxed structure and formation energy", "method": {"name": "r²SCAN", "program": "dft", "known_error": "On alloys and other crystals with few anions or none in our tests, it missed measured formation enthalpies by 0.05 eV per atom and volumes by 1.5% on average. Its competing phases and elements may have used any of our builds. Put on one zero, their energies agreed within 0.13 meV per atom in nine of ten, but about one magnetic run in fifty ended in another state."}, "notes": ["A learned potential took the relaxation's first steps, and DFT finished it. No distortion of lower symmetry was looked for, except any that an order of spins or orbitals brings, so the crystal may be unstable against one.", "The hull is built from a list of measured and predicted phases of these elements, in the same method. Most of those were relaxed by a learned potential and then loosely by DFT, which in a few left the potential's cell as it was.", "In our tests the cohesive energies of 22 transition metals missed by 0.4 eV per atom on average, and a compound carries its elements' errors in proportion.", "The states at the Fermi level are averaged over about 0.1 eV.", "A label such as Ba1 counts that element's sites, in the structure's order.", "The formation energy is relative to bcc Ba, fcc Pd (ferromagnetic in r²SCAN, unlike the real metal; the moments lower that metal by about 10 meV per Pd atom) and α-Ga.", "Our list of phases has no other structure of this formula, so none was compared."], "caution": "Some of these results are doubtful; see the notes after them.", "values": {"formation_energy_eV_per_atom": -0.442, "energy_above_hull_meV_per_atom": 21, "cohesive_energy_eV_per_atom": 3.09, "band_gap_eV": 0.0, "states_at_fermi_level_per_eV_per_atom": 0.59, "unenhanced_sommerfeld_coefficient_mJ_per_K2_per_mol_of_atoms": 1.4, "density_g_per_cm3": 5.45, "volume_Å3_per_atom": 36.91, "magnetic_order": "ferromagnetic", "kind_of_order_is_decided_in_this_method": false, "net_moment_μB_per_formula_unit": 0.49, "dimensions_of_bonding": 3, "is_polar": false, "nearest_neighbours_Å": {"Pd–Pd": 2.82, "Ba–Pd": 3.37, "Ba–Ga": 3.64}, "neighbours": {"Ba1": "4 Pd at 3.45 Å, 8 Ba at 3.87 Å and 2 Ga at 3.99 Å", "Ba2": "3 Pd (2 at 3.37 and 1 at 3.38 Å), 2 Ga at 3.64 Å and 4 Ba (2 at 3.87, 1 at 4.01 and 1 at 4.23 Å)", "Pd": "1 Pd at 2.82 Å and 8 Ba (4 at 3.37, 2 at 3.38 and 2 at 3.45 Å)", "Ga": "10 Ba (8 at 3.64 and 2 at 3.99 Å)"}, "lowest_mixture_of_other_formulas": [{"formula": "Ba2Pd", "space_group": "R3m", "share_of_atoms": 0.725, "formation_energy_eV_per_atom": -0.452, "structure_is_from": "OQMD"}, {"formula": "Ba8Ga7", "space_group": "P2_13", "share_of_atoms": 0.25, "formation_energy_eV_per_atom": -0.468, "structure_is_from": "the Materials Project"}, {"formula": "BaPdGa", "space_group": "P2_13", "share_of_atoms": 0.025, "formation_energy_eV_per_atom": -0.705, "structure_is_from": "Alexandria"}], "energy_above_that_mixture_meV_per_atom": 21}, "structure": {"cell": {"a": 8.598, "c": 15.98}, "sites": [["Ba", "4c", 0, 0, 0], ["Ba", "16l", 0.174, 0.674, 0.1385], ["Pd", "8h", 0.384, 0.884, 0], ["Ga", "4a", 0, 0, 0.25]], "relaxed_in": "r²SCAN", "before_relaxation": {"source": "a guess, made by putting other elements into another crystal's structure, and relaxing or resizing it with learned potentials", "space_group": "I4/mcm", "cell": {"a": 8.572, "c": 15.862}, "sites": [["Ba", "4c", 0, 0, 0], ["Ba", "16l", 0.173, 0.673, 0.1384], ["Pd", "8h", 0.3828, 0.8828, 0], ["Ga", "4a", 0, 0, 0.25]]}}, "notes_on_the_results": {"notes": ["The relaxed crystal is itself among the listed phases, one built by analogy with a form of Ba₅Pd₂In.", "The magnetic order is undecided, since a rougher run with opposed spins, which are slight within the atomic spheres, ended near or below parallel spins and wasn't followed up. DFT often gives a metal weak moments that the real one lacks, so this one's may not be real."]}, "run_times": {"relaxation_and_ground_state": ["The learned potential PET-MAD, first guess at the structure, which DFT may not use (16 atoms): 13 s on 4 vCPUs (AMD EPYC).", "r²SCAN single point, 3 runs (16 atoms): from 16 s (16 k-points, spin-polarised) to 40 s (4×4×4 k-mesh, spin-polarised, light settings) on 4 vCPUs (Intel Xeon), summing to 89 s.", "r²SCAN single point, 7 runs (spin-polarised, light settings): from 6 s (16 atoms, 75 k-points) to 91 s (32 atoms, 32 k-points) on 16 vCPUs, summing to 2.7 min.", "r²SCAN relaxation, 6 runs (16 atoms): from 12 s (144 k-points, 3 steps) to 62 s (75 k-points, spin-polarised, 6 steps) on 16 vCPUs, summing to 3.1 min.", "r²SCAN single point with band energies (16 atoms, 144 k-points, bands at 61 k-points, spin-polarised): 57 s on 16 vCPUs (Intel Xeon).", "Together these used 1.9 vCPU-hours."]}}